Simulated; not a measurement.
{"formula": "TiTa5C3", "space_group": "C2/m", "property": "relaxed structure and formation energy", "method": {"name": "r²SCAN", "program": "dft", "known_error": "On alloys and other crystals with few anions or none in our tests, it missed measured formation enthalpies by 0.05 eV per atom and volumes by 1.5% on average. Its competing phases and elements may have used any of our builds. Put on one zero, their energies agreed within 0.13 meV per atom in nine of ten, but about one magnetic run in fifty ended in another state."}, "notes": ["A learned potential took the relaxation's first steps, and DFT finished it. No distortion of lower symmetry was looked for, except any that an order of spins or orbitals brings, so the crystal may be unstable against one.", "The values with spin–orbit coupling rest on a further run, with no atom moved. All the others leave it out.", "The hull is built from a list of measured and predicted phases of these elements, in the same method. Most of those were relaxed by a learned potential and then loosely by DFT, which in a few left the potential's cell as it was.", "In our tests the cohesive energies of 22 transition metals missed by 0.4 eV per atom on average, and a compound carries its elements' errors in proportion.", "The states at the Fermi level are averaged over about 0.1 eV.", "A label such as Ta1 counts that element's sites, in the structure's order.", "The formation energy is relative to ω-Ti (lower in r²SCAN than its usual form), bcc Ta and graphite.", "Our list of phases has no other structure of this formula, so none was compared."], "values": {"formation_energy_eV_per_atom": -0.596, "energy_above_hull_meV_per_atom": 115, "cohesive_energy_eV_per_atom": 8.07, "band_gap_eV": 0.0, "states_at_fermi_level_per_eV_per_atom": 0.42, "unenhanced_sommerfeld_coefficient_mJ_per_K2_per_mol_of_atoms": 0.99, "density_g_per_cm3": 13.18, "volume_Å3_per_atom": 13.84, "magnetic_order": "none", "formation_energy_with_spin_orbit_eV_per_atom": -0.602, "band_gap_with_spin_orbit_eV": 0.0, "states_at_fermi_level_with_spin_orbit_per_eV_per_atom": 0.42, "dimensions_of_bonding": 3, "is_polar": false, "nearest_neighbours_Å": {"Ta–C": 2.13, "Ti–C": 2.13}, "neighbours": {"Ti": "3 C (1 at 2.13, 1 at 2.14 and 1 at 2.16 Å) and 11 Ta at 2.94 to 3.17 Å", "Ta1 and Ta2": "3 C at 2.13 to 2.19 Å, 11 Ta (9 at 3.00 to 3.19 and 2 at 3.66 to 3.70 Å) and 2 Ti at 2.94 to 3.17 Å", "Ta3": "3 C (1 at 2.13, 1 at 2.16 and 1 at 2.20 Å), 10 Ta at 2.95 to 3.17 Å and 1 Ti at 3.16 Å", "Ta4": "3 C (1 at 2.14, 1 at 2.16 and 1 at 2.19 Å), 10 Ta (8 at 2.99 to 3.19 and 2 at 3.66 to 3.67 Å) and 3 Ti (2 at 3.04 and 1 at 3.05 Å)", "C1 and C2": "4 Ta at 2.13 to 2.16 Å and 2 Ti at 2.13 to 2.16 Å", "C3": "1 Ti at 2.14 Å and 5 Ta at 2.14 to 2.20 Å [CTiTa₅ octahedron, angles 86 to 95°]", "C4": "6 Ta (1 at 2.13, 1 at 2.14 and 4 at 2.19 Å) [CTa₆ octahedron, angles 86 to 94°]"}, "lowest_mixture_of_other_formulas": [{"formula": "Ta2C", "space_group": "P-3m1", "share_of_atoms": 0.778, "formation_energy_eV_per_atom": -0.698, "structure_is_from": "the Materials Project"}, {"formula": "Ti3C2", "space_group": "Fddd", "share_of_atoms": 0.185, "formation_energy_eV_per_atom": -0.903, "structure_is_from": "Alexandria"}, {"formula": "Ta", "space_group": "P-42_1m", "share_of_atoms": 0.037, "formation_energy_eV_per_atom": -0.01, "lies_below_the_elements_reference": true, "structure_is_from": "the Materials Project"}], "energy_above_that_mixture_meV_per_atom": 115}, "structure": {"cell": {"a": 9.599, "b": 7.268, "c": 7.878, "beta": 114.99}, "sites": [["Ti", "4i", 0.0986, 0, 0.303], ["Ta", "4g", 0, 0.2934, 0], ["Ta", "4i", 0.234, 0, 0.0312], ["Ta", "4i", 0.4313, 0, 0.6361], ["Ta", "8j", 0.1647, 0.2055, 0.6649], ["C", "2a", 0, 0, 0], ["C", "2c", 0, 0, 0.5], ["C", "4i", 0.3308, 0, 0.3342], ["C", "4i", 0.3327, 0, 0.8333]], "relaxed_in": "r²SCAN", "before_relaxation": {"source": "a calculated one from the Alexandria database", "space_group": "C2/m", "cell": {"a": 9.648, "b": 7.298, "c": 7.919, "beta": 115.01}, "sites": [["Ti", "4i", 0.099, 0, 0.3033], ["Ta", "4g", 0, 0.294, 0], ["Ta", "4i", 0.2338, 0, 0.0313], ["Ta", "4i", 0.4316, 0, 0.6363], ["Ta", "8j", 0.165, 0.2049, 0.6649], ["C", "2a", 0, 0, 0], ["C", "2c", 0, 0, 0.5], ["C", "4i", 0.3308, 0, 0.3343], ["C", "4i", 0.3326, 0, 0.8333]]}}, "notes_on_the_results": {"notes": ["Through its 3 C, Ti shares an edge with 1 Ta, and corners with 2 Ti (Ti–C–Ti 180°) and 11 Ta. Through their 3 C, Ta1 and Ta3 each share an edge with 1 Ta, and corners with 2 Ti and 11 Ta (Ta–C–Ta 89 to 180°). Through its 3 C, Ta2 shares an edge with 1 Ti, and corners with 1 Ti and 12 Ta (Ta–C–Ta 90 to 180°). Through its 3 C, Ta4 shares an edge with 1 Ta, and corners with 3 Ti and 10 Ta (Ta–C–Ta 89 to 180°).", "No lower state came from starting with parallel or opposed spins."]}, "run_times": {"relaxation_and_ground_state": ["The learned potential PET-MAD, first guess at the structure, which DFT may not use (18 atoms): 16 s on 4 vCPUs (AMD EPYC).", "r²SCAN single point (18 atoms, 45 k-points, spin-polarised): 12 s on 4 vCPUs (AMD EPYC 9R45).", "r²SCAN single point, 6 runs (18 atoms, 144 k-points, light settings): from 5 s to 17 s (spin-polarised) on 16 vCPUs (AMD EPYC), summing to 60 s.", "r²SCAN single point, 5 runs: from 3 s (18 atoms, 384 k-points) to 4 s (36 atoms, 72 k-points, spin-polarised, light settings) on one H100 GPU, summing to 17 s.", "r²SCAN relaxation (18 atoms, 144 k-points, 5 steps): 4 s on one H100 GPU.", "r²SCAN single point with band energies (18 atoms, 196 k-points, bands at 268 k-points): 15 s on 16 vCPUs (AMD EPYC).", "r²SCAN single point with density of states (18 atoms, 75 k-points, 600-point k-mesh for the density of states): 30 s on 4 vCPUs (Intel Xeon 6975P-C).", "r²SCAN+SOC single point with density of states (18 atoms, 75 k-points, 600-point k-mesh for the density of states): 61 s on 16 vCPUs (AMD EPYC).", "Together these used 40 vCPU-minutes and 21 s of an H100."]}}